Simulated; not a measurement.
{"formula": "K2AuAs", "space_group": "Cmcm", "property": "band gap under pressure", "method": {"name": "r²SCAN+rVV10, from cells of slightly less and more volume with the shape and atoms relaxed, at 0 K", "program": "dft", "known_error": "In our tests of r²SCAN on nine mostly stiff crystals without moments, the gap's dE/d ln V was on average 1.0 eV from the measured one and its dE/dP 7 meV per GPa, though a soft crystal's error per GPa can be many times that."}, "notes": ["The slopes leave out spin–orbit coupling, which can change them.", "The remaining notes are on the crystal's structure and ground state.", "The gap in r²SCAN+rVV10 is typically 20 to 30% too narrow, by our tests.", "With spin–orbit coupling a gap in r²SCAN+rVV10 is usually too narrow, so it needn't be nearer the real one than the gap without."], "caution": "Some of these results are doubtful; see the notes after them.", "values": {"gap_slope_with_pressure_meV_per_GPa": 4.7, "gap_slope_with_log_volume_eV": -0.12, "least_direct_gap_slope_with_log_volume_eV": 0.42, "hydrostatic_bulk_modulus_GPa": 24.6}, "structure": {"cell": {"a": 9.845, "b": 7.572, "c": 6.14}, "sites": [["K", "8g", 0.172, 0.3485, 0.25], ["Au", "4a", 0, 0, 0], ["As", "4c", 0, 0.7389, 0.25]], "relaxed_in": "r²SCAN+rVV10", "starting_structure": "a calculated one, made by putting other elements into a structure from the Materials Project or the Crystallography Open Database and relaxing it with the learned potential PET-OMat"}, "ground_state": {"method": "r²SCAN+rVV10", "program": "dft", "energy_above_hull_meV_per_atom": 0, "band_gap_eV": 1.21, "band_gap_with_spin_orbit_eV": 1.1, "magnetic_order": "none"}, "notes_on_the_results": {"notes": ["With 2% less and more volume (steps of 0.02 in ln V), and the shape and atoms relaxed, the pressure changes by +0.52 and −0.46 GPa, which is a bulk modulus of 24.6 GPa. Each 1% of volume changes a by 0.37%, b by 0.10% and c by 0.53%.", "The r²SCAN+rVV10 gap changes by +3 meV when squeezed and by −2 meV when stretched, so dE/d ln V is −0.12 eV and dE/dP is 4.7 meV per GPa.", "The least direct gap changes by −9 meV when squeezed and by +8 meV when stretched, so its dE/d ln V is 0.42 eV and its dE/dP is −16.9 meV per GPa.", "A slope of under 1 eV in the volume is within the method's error, so even its sign is unsure."]}, "run_times": {"this_property": ["r²SCAN+rVV10 relaxation in a fixed cell, 8 runs (8 atoms, 150 k-points): from 7 s (3 steps) to 12 s (4 steps) on 16 vCPUs (Intel Xeon), summing to 77 s.", "r²SCAN+rVV10 single point with band energies, 3 runs (8 atoms, 36 k-points, bands at 58 k-points): 13 to 14 s each on 4 vCPUs (Intel Xeon), summing to 40 s.", "Together these used 23 vCPU-minutes."]}}